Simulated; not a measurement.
{"material": "amorphous SiO₂/largely crystalline HfO₂ with an oxide layer of 75% Yb and 25% Ti", "family": "dipole layers between amorphous silica and largely crystalline hafnia", "design": {"dopant": "Ti", "codopant": "Yb", "share": 75}, "added_cations_1e14_per_cm2": {"Ti": 1.81, "Yb": 5.44}, "method": "Learned potentials made this structure. NEP89 quenched the two films, and PET-MAD relaxed them, and then, with every mass set to 25 u, melted the middle of the stack at 5000 K, held it at 3200 K for 4.5 ps, cooled it to 1400 K in 9 ps and then to 100 K, and relaxed it. r²SCAN in VASP at 420 eV (PAW, Γ point, dipole correction) then relaxed it for up to 12 steps, towards 0.12 eV/Å. Atoms tagged 0 stayed where the potentials put them, and those tagged 2 moved as one body. A threshold shift is the vacuum step of a blank, which is the same stack with a layer of HfO₂, less this stack's. The learned potential is poor for open 4f shells, so it melted Lu in place of Yb, and only the DFT relaxation tells the two apart. There Yb is trivalent, with its 4f electrons held in the core, so their levels are left out of the gap. Our DFT code has no PAW file of Eu, Gd or Yb with 4f in the core, so VASP calculated these cells. The undoped ones are our DFT code's.", "check_against_measurements": "This method missed its check: for six elements, differences between mean shifts were 0.32 V off, where 0.25 was allowed and predicting no change gives 0.44. That supports a large change's direction, and not its size. The other quantities are unchecked. Measured with Ti alone, in other stacks: about +0.25 V for 1 nm of its oxide (Maeng et al., Applied Physics Letters 96, 082905, 2010). No measured shift was compared for Yb.", "limits": "There is no silicon channel, gate metal or fixed charge, and the layer was put at the interface by hand. The potentials have no explicit long-range electrostatics. PET-MAD's energies favour large dipoles more than r²SCAN's do, so it probably exaggerates differences between layers. The slab's free faces can set its gap. The melt's height is fixed by an assumed volume for each oxide, which the added thickness mostly repeats.", "note": "This is one small glass. Its step scatters from glass to glass by 0.6 to 1.2 V, depending on the layer, so only the mean of many is a prediction. A state's shares are of its weight inside VASP's PAW spheres, and another division would give other shares.", "zero_of_the_shifts": "The blank only adds HfO₂ to HfO₂, which should shift nothing, yet its vacuum step lies 0.26 ± 0.05 V from that of the stack with no layer, for an unknown cause. So the zero of these shifts is unsure by about that much, and those from the blank were mostly more negative than the measured ones. This layer's mean shift is negative from the blank and positive from the stack with no layer, so the calculation doesn't show which way it moves a threshold.", "threshold_shift_of_all_cells_V": {"mean": -0.137, "standard_error": 0.068, "cells": 126, "mean_from_the_stack_with_no_layer": 0.123}, "r2SCAN": {"vacuum_step_hafnia_less_silica_eV": -3.178, "slab_gap_eV": 2.404, "highest_filled_state_shares": {"O": 0.94, "Si": 0.01, "Hf": 0.0, "Ti": 0.0, "Yb": 0.05}, "lowest_empty_state_shares": {"O": 0.08, "Si": 0.0, "Hf": 0.03, "Ti": 0.81, "Yb": 0.07}, "threshold_shift_V": 1.716, "largest_force_left_eV_per_angstrom": 0.382, "dopants": {"Ti": {"effective_coordination_number": 3.59, "oxygen_bond_angstrom": 1.839, "share_of_its_oxygens_on_Si": 0.12, "share_of_its_oxygens_on_Hf": 0.5}, "Yb": {"effective_coordination_number": 4.25, "oxygen_bond_angstrom": 2.142, "share_of_its_oxygens_on_Si": 0.44, "share_of_its_oxygens_on_Hf": 0.48}}, "Si_O_Si_bridges": 43, "oxygens_on_one_Si": 10, "O_O_bonds": 0}, "structure_from_the_learned_potentials": {"cell_angstrom": [10.5, 10.5, 29.0], "elements": "O Si O O O O O O O O O O O Si Si Si O O Si Si O O O O Si Si O Si Si O Si O Si O O O O Si O Si Si O O O Si O O O O O Si O O O O O O O Si O Si O Si O O Si Si Si Si O O O Hf O O Hf Hf O O O O O O O O O O O O Hf O O O Hf O Hf O O O O O O Hf O Hf O O Hf Hf Hf O O Hf O O O Hf Hf O O O O Hf O Hf Hf O Hf O Hf O Hf O O Hf Hf O O O Hf O O O Hf Ti Yb Yb Yb Ti Yb O O Yb O O O O O O O O Yb O O O", "tags": "011001110001000011001101111100011001001110000010100101100001111000110011111211222221112122211112112122211122112122221122112121221122211222111212111111111111111111111", "positions_angstrom": [[9.02, 7.674, 6.147], [8.236, 8.872, 12.306], [3.443, 5.45, 10.011], [6.569, 7.898, 8.757], [5.704, 0.952, 7.799], [3.656, 7.743, 11.432], [6.946, 8.275, 13.071], [2.578, 1.84, 9.674], [7.184, 9.766, 6.209], [5.627, 4.313, 5.581], [6.888, 3.154, 7.466], [0.195, 1.877, 10.505], [9.786, 10.264, 6.107], [10.114, 6.482, 6.485], [3.222, 9.884, 6.427], [6.782, 3.162, 5.838], [10.08, 5.385, 12.776], [1.359, 3.833, 11.514], [4.653, 4.762, 6.847], [9.652, 3.538, 6.122], [5.743, 6.253, 10.527], [1.02, 6.278, 10.634], [3.261, 10.345, 7.979], [5.754, 2.391, 9.852], [3.893, 4.0, 13.468], [1.975, 5.725, 9.432], [2.101, 9.718, 10.218], [0.236, 5.049, 11.382], [9.175, 4.836, 8.744], [6.327, 1.685, 5.347], [5.993, 0.391, 6.275], [7.024, 10.452, 9.872], [2.683, 9.063, 11.601], [0.166, 2.249, 5.98], [3.303, 5.57, 6.422], [5.804, 0.837, 11.95], [5.41, 5.811, 7.813], [2.508, 6.942, 6.839], [3.464, 10.281, 12.34], [6.71, 1.342, 10.703], [7.62, 9.007, 9.417], [2.224, 7.022, 8.432], [3.272, 8.268, 6.347], [9.987, 6.098, 8.077], [8.67, 9.215, 6.638], [1.891, 0.118, 5.806], [8.275, 8.35, 10.759], [4.352, 3.371, 7.683], [9.436, 2.83, 14.234], [10.084, 5.055, 5.675], [0.534, 0.724, 6.51], [9.653, 4.533, 10.264], [1.067, 7.062, 6.128], [1.534, 8.629, 12.687], [9.527, 8.166, 13.155], [8.748, 9.251, 8.259], [8.274, 3.358, 5.266], [9.363, 3.619, 7.705], [5.638, 2.512, 8.272], [7.905, 2.244, 11.19], [0.391, 8.857, 13.801], [8.568, 10.41, 12.441], [1.377, 2.89, 10.132], [4.597, 10.316, 5.707], [0.81, 0.624, 8.139], [6.348, 6.304, 9.013], [4.494, 0.922, 12.824], [4.256, 6.216, 11.165], [2.168, 0.381, 9.029], [7.698, 5.417, 9.008], [0.211, 10.376, 14.267], [1.49, 4.184, 9.005], [0.436, 7.044, 17.27], [0.23, 2.363, 16.575], [7.284, 6.368, 19.73], [2.105, 0.887, 23.301], [2.131, 9.676, 19.548], [2.093, 3.335, 18.384], [3.854, 7.285, 23.733], [3.854, 10.092, 23.674], [7.353, 10.094, 23.682], [7.356, 2.036, 23.732], [3.855, 4.843, 23.679], [0.454, 7.926, 15.227], [3.605, 2.655, 16.487], [5.636, 3.726, 18.1], [9.095, 4.89, 21.725], [7.337, 8.206, 16.041], [9.104, 7.611, 21.918], [9.104, 0.889, 23.304], [5.603, 10.138, 21.72], [6.025, 1.501, 19.429], [5.789, 6.172, 17.573], [5.35, 10.11, 19.437], [4.302, 7.586, 15.593], [2.105, 6.137, 23.306], [0.033, 5.298, 16.016], [5.119, 4.023, 14.502], [9.094, 10.138, 21.72], [7.401, 3.849, 20.06], [7.352, 4.845, 23.687], [5.604, 4.889, 21.725], [5.606, 0.888, 23.305], [3.95, 3.708, 20.087], [5.628, 5.192, 19.595], [7.43, 9.214, 19.517], [3.854, 2.033, 23.731], [0.355, 3.474, 22.206], [7.203, 7.67, 17.89], [2.187, 5.034, 19.551], [2.102, 4.885, 21.723], [0.807, 0.558, 18.738], [3.856, 8.723, 22.203], [2.105, 2.359, 21.914], [5.605, 7.61, 21.92], [2.102, 10.134, 21.718], [3.871, 7.316, 17.435], [9.094, 5.323, 19.573], [0.352, 10.093, 23.671], [0.356, 7.285, 23.731], [9.824, 9.112, 17.591], [3.484, 0.714, 19.43], [0.355, 8.722, 22.202], [4.945, 0.352, 14.352], [7.355, 3.479, 22.209], [0.184, 2.481, 18.603], [7.356, 7.287, 23.734], [3.855, 3.474, 22.205], [0.523, 6.164, 19.242], [7.393, 2.571, 18.475], [0.356, 2.034, 23.731], [9.103, 6.14, 23.309], [5.607, 2.361, 21.92], [2.098, 8.389, 17.928], [9.354, 9.907, 19.351], [5.606, 6.138, 23.31], [9.105, 2.362, 21.918], [0.354, 4.844, 23.677], [9.007, 6.632, 17.9], [4.084, 2.374, 18.494], [8.918, 1.323, 18.933], [2.105, 7.608, 21.916], [9.135, 3.861, 18.153], [7.354, 8.728, 22.206], [4.024, 0.959, 15.902], [9.533, 1.718, 12.248], [9.406, 6.353, 14.394], [5.829, 8.746, 14.713], [9.119, 3.54, 15.745], [1.854, 4.062, 16.093], [8.034, 5.026, 15.28], [7.515, 2.731, 16.449], [0.495, 0.07, 16.314], [3.872, 8.841, 20.148], [2.502, 4.26, 14.218], [3.867, 2.41, 12.923], [5.011, 0.664, 17.357], [4.198, 5.239, 12.444], [3.861, 6.188, 19.405], [2.541, 0.081, 16.12], [0.296, 3.784, 20.141], [6.187, 4.516, 16.07], [0.356, 8.857, 20.148], [5.336, 8.648, 18.055], [2.3, 5.851, 17.323]]}, "structure_after_r2SCAN": {"cell_angstrom": [10.5, 10.5, 29.0], "elements": "O Si O O O O O O O O O O O Si Si Si O O Si Si O O O O Si Si O Si Si O Si O Si O O O O Si O Si Si O O O Si O O O O O Si O O O O O O O Si O Si O Si O O Si Si Si Si O O O Hf O O Hf Hf O O O O O O O O O O O O Hf O O O Hf O Hf O O O O O O Hf O Hf O O Hf Hf Hf O O Hf O O O Hf Hf O O O O Hf O Hf Hf O Hf O Hf O Hf O O Hf Hf O O O Hf O O O Hf Ti Yb Yb Yb Ti Yb O O Yb O O O O O O O O Yb O O O", "tags": "011001110001000011001101111100011001001110000010100101100001111000110011111211222221112122211112112122211122112122221122112121221122211222111212111111111111111111111", "positions_angstrom": [[9.02, 7.674, 6.147], [8.395, 8.891, 12.253], [3.466, 5.397, 9.962], [6.569, 7.898, 8.757], [5.704, 0.952, 7.799], [3.727, 7.677, 11.317], [7.312, 8.066, 13.166], [2.611, 1.837, 9.678], [7.184, 9.766, 6.209], [5.627, 4.313, 5.581], [6.888, 3.154, 7.466], [0.259, 1.827, 10.493], [9.786, 10.264, 6.107], [10.114, 6.482, 6.485], [3.222, 9.884, 6.427], [6.782, 3.162, 5.838], [10.074, 5.496, 12.79], [1.317, 3.823, 11.548], [4.653, 4.762, 6.847], [9.652, 3.538, 6.122], [5.791, 6.218, 10.531], [1.072, 6.274, 10.655], [3.261, 10.345, 7.979], [5.796, 2.413, 9.852], [3.99, 3.884, 13.321], [1.985, 5.717, 9.42], [2.108, 9.704, 10.206], [0.231, 5.08, 11.4], [9.175, 4.836, 8.744], [6.327, 1.685, 5.347], [5.993, 0.391, 6.275], [6.992, 10.439, 9.864], [2.835, 9.029, 11.492], [0.166, 2.249, 5.98], [3.303, 5.57, 6.422], [6.009, 1.002, 11.995], [5.41, 5.811, 7.813], [2.508, 6.942, 6.839], [3.783, 10.189, 12.109], [6.814, 1.381, 10.639], [7.613, 9.015, 9.389], [2.224, 7.022, 8.432], [3.272, 8.268, 6.347], [9.987, 6.098, 8.077], [8.67, 9.215, 6.638], [1.891, 0.118, 5.806], [8.315, 8.387, 10.722], [4.352, 3.371, 7.683], [9.485, 2.91, 14.172], [10.084, 5.055, 5.675], [0.534, 0.724, 6.51], [9.662, 4.566, 10.275], [1.067, 7.062, 6.128], [1.835, 8.672, 12.729], [9.819, 8.305, 12.922], [8.748, 9.251, 8.259], [8.274, 3.358, 5.266], [9.363, 3.619, 7.705], [5.638, 2.512, 8.272], [8.072, 2.236, 11.032], [0.601, 8.983, 13.684], [8.505, 10.447, 12.502], [1.406, 2.888, 10.141], [4.597, 10.316, 5.707], [0.81, 0.624, 8.139], [6.348, 6.304, 9.013], [4.608, 0.921, 12.697], [4.296, 6.151, 11.101], [2.168, 0.381, 9.029], [7.698, 5.417, 9.008], [0.409, 10.542, 14.044], [1.485, 4.174, 9.02], [0.598, 7.318, 17.068], [0.364, 2.64, 16.449], [7.452, 6.62, 19.546], [2.3, 1.19, 23.106], [2.309, 9.934, 19.339], [2.236, 3.584, 18.233], [4.049, 7.589, 23.538], [4.049, 10.396, 23.478], [7.548, 10.398, 23.486], [7.551, 2.34, 23.536], [4.05, 5.147, 23.484], [0.564, 8.126, 15.124], [3.897, 3.142, 16.413], [5.834, 3.985, 17.975], [9.289, 5.193, 21.53], [7.568, 8.382, 15.903], [9.298, 7.915, 21.722], [9.298, 1.193, 23.108], [5.798, 10.441, 21.525], [6.181, 1.744, 19.236], [5.934, 6.395, 17.424], [5.521, 10.362, 19.223], [4.534, 7.659, 15.438], [2.3, 6.441, 23.11], [0.094, 5.555, 15.871], [5.303, 3.69, 14.252], [9.288, 10.442, 21.524], [7.579, 4.121, 19.912], [7.547, 5.149, 23.492], [5.798, 5.193, 21.529], [5.8, 1.192, 23.11], [4.124, 3.985, 19.915], [5.804, 5.453, 19.412], [7.614, 9.466, 19.305], [4.049, 2.337, 23.536], [0.55, 3.778, 22.01], [7.34, 7.884, 17.744], [2.345, 5.301, 19.358], [2.297, 5.189, 21.528], [0.965, 0.853, 18.672], [4.051, 9.027, 22.007], [2.3, 2.662, 21.719], [5.8, 7.914, 21.725], [2.297, 10.438, 21.523], [4.043, 7.528, 17.281], [9.28, 5.607, 19.388], [0.547, 10.397, 23.476], [0.55, 7.589, 23.536], [10.053, 9.459, 17.391], [3.673, 0.945, 19.195], [0.55, 9.026, 22.006], [5.018, 0.408, 14.249], [7.549, 3.783, 22.013], [0.331, 2.743, 18.462], [7.551, 7.591, 23.539], [4.05, 3.778, 22.01], [0.701, 6.423, 19.073], [7.562, 2.84, 18.345], [0.551, 2.338, 23.535], [9.298, 6.443, 23.113], [5.802, 2.665, 21.724], [2.302, 8.667, 17.725], [9.553, 10.177, 19.148], [5.8, 6.442, 23.114], [9.3, 2.666, 21.722], [0.548, 5.147, 23.481], [9.198, 6.97, 17.781], [4.265, 2.65, 18.351], [9.072, 1.584, 18.747], [2.299, 7.912, 21.721], [9.287, 4.133, 17.994], [7.549, 9.032, 22.01], [4.229, 1.421, 15.668], [9.61, 1.716, 12.201], [9.296, 6.635, 14.275], [6.027, 8.88, 14.596], [9.195, 3.792, 15.61], [1.927, 4.295, 15.989], [8.014, 5.208, 15.156], [7.621, 2.945, 16.337], [0.62, 0.43, 16.072], [4.06, 9.116, 19.96], [2.666, 4.219, 14.16], [3.78, 2.318, 12.764], [5.171, 0.999, 17.119], [4.272, 5.178, 12.386], [4.026, 6.441, 19.219], [2.662, 0.671, 15.973], [0.466, 4.066, 19.97], [6.157, 4.584, 15.848], [0.544, 9.124, 19.966], [5.496, 8.928, 17.809], [2.442, 6.105, 17.158]]}, "run_times": ["melt and quench of 2 cells with the learned potential PET-MAD, 64 runs (165 atoms): 2,220 to 6,643 s each on 4 vCPUs (AMD EPYC, Intel Xeon).", "r²SCAN relaxation in VASP, 127 runs (165 atoms): 1,233 to 15,288 s each on 16 vCPUs (AMD EPYC, Intel Xeon).", "HSE06 single point in VASP, 4 runs (165 atoms): 1,239 to 1,842 s each on 16 vCPUs (AMD EPYC, Intel Xeon)."]}